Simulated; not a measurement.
{"formula": "Li2Ba2SbAs", "space_group": "P-6m2", "property": "point defect", "of": {"defect": "Fe on Li's site", "site": ["Li", "1d", "1/3", "2/3", 0.5]}, "method": {"name": "DD-RSH-CAM supercell at one k-point, with the atoms held where r²SCAN+rVV10 left them after a search in PBEsol, and corrected for its size", "program": "VASP 6.6.1, with our DFT code for the band gap and the permittivities, and pydefect 0.10.1 for the correction", "known_error": "Only four levels of V to Ni in semiconductors were checked, which were 0.5 eV from measured ones on average and up to 1.2."}, "notes": ["Charges from +3 to −3 were calculated, in a supercell of 48 atoms whose images lie 9.5 Å apart. There, at one mean-value k-point, away from Γ, VASP relaxed 39 defect structures with PBEsol, and then, with r²SCAN+rVV10, the best at each charge that the defect held. A relaxation stops, often at its first step in the second functional, once it is predicted to gain under 4 meV more in the first or 8 meV in the second, and that gain is counted. One that runs out of steps may have up to 50 meV left. The size correction (after Kumagai and Oba) uses a static permittivity of 17 to 29 by axis. Of two sites it is on the one that is lowest at a charge of +1, by 0.14 eV in PBEsol. Its other charges were started only there, and on another site its levels may differ.", "Where Fe has a partly filled d or f shell, its levels are less sure, since its structures and spins come from semilocal functionals, and a hybrid too can misplace such a shell.", "Only the nearest neighbours are listed, so longer bonds may be left out.", "The remaining notes are on the crystal's structure and ground state.", "Without spin–orbit coupling, a narrow gap in r²SCAN+rVV10 of a compound of Sb, Te, Hg or Tl can be too wide as well as too narrow.", "With spin–orbit coupling a gap in r²SCAN+rVV10 is usually too narrow, so it needn't be nearer the real one than the gap without."], "caution": "Some of these results are doubtful; see the notes after them.", "structure": {"cell": {"a": 4.76, "c": 8.955}, "sites": [["Li", "1a", 0, 0, 0], ["Li", "1d", "1/3", "2/3", 0.5], ["Ba", "2i", "2/3", "1/3", 0.2402], ["Sb", "1b", 0, 0, 0.5], ["As", "1c", "1/3", "2/3", 0]], "relaxed_in": "r²SCAN+rVV10", "starting_structure": "a calculated one from the Open Quantum Materials Database"}, "values": {"host_band_gap_eV": 1.44, "stable_charges": [1, 0], "further_charges_may_be_stable": true, "transition_levels": [{"charges": "+1/0", "above_valence_band_eV": null, "below_conduction_band_eV": null}]}, "ground_state": {"method": "r²SCAN+rVV10", "program": "our DFT code", "energy_above_hull_meV_per_atom": 14, "magnetic_order": "none"}, "notes_on_the_results": {"notes": ["VASP then ran DD-RSH-CAM on five of the defect's structures and on the perfect cell, with the atoms held. Those are the states that were stable in r²SCAN or might become so, with any other spin that lay lowest in PBEsol but that neither of the two could hold, and the hybrid hasn't tested any other charge. The valence-band top is the perfect cell's highest level, moved by r²SCAN's step from its k-point to the true top, and the gap of 1.4 eV is DD-RSH-CAM's by our DFT code. These values leave out spin–orbit coupling, which narrows the ground state's gap by 0.16 eV. DD-RSH-CAM's share of exact exchange falls from 100% at short range to 12% at long range, which is the inverse of the crystal's electronic permittivity, and is half way between at 0.4 Å.", "As the Fermi level rises through the gap, the defect's charge goes from +1 to 0. (+1/0) isn't settled: at a charge of 0, a further electron may well be held like the one before it, but this method can't show by how much. It isn't known whether the defect can turn negative.", "Counting from the valence-band top, the study from r²SCAN+rVV10's energies, in HSE06's gap of 1.3 eV, has (+1/0) at 0.64 eV. That puts (+1/0) 0.70 eV below HSE06's conduction-band bottom.", "At a charge of +1, with four unpaired electrons and 98% of the atoms' spin on one Fe, it has 3 Sb at 2.68 Å, where Li had 3 Sb at 2.75 Å.", "In DD-RSH-CAM some of the charge is in a band at a charge of +3 and −3, so those are left out.", "These further numbers aren't settled. By DD-RSH-CAM's own states, at +3, +1, 0, −1 and −3, (+1/0) lies 0.04 eV inside the conduction band."]}, "run_times": {"this_property": ["Our DFT code, r²SCAN DFPT permittivity and Born charges with their ground state (6 atoms, 196 k-points, further k-points of its own for the field's response): 29 s on 16 vCPUs (Intel Xeon).", "Our DFT code, RPA@r²SCAN dielectric matrix at one q-point with its ground state (6 atoms, 4 k-points, 733 empty bands, 150 eV screening cutoff): 8 s on 16 vCPUs (AMD EPYC).", "Our DFT code, DD-RSH-CAM single point (6 atoms, 108 k-points): 31 s on 16 vCPUs (Intel Xeon).", "Our DFT code, DD-RSH-CAM's screened stand-in single point with band energies (6 atoms, 108 k-points, bands at 1 k-point): 42 s on 16 vCPUs (Intel Xeon).", "Our DFT code, r²SCAN single point, 2 runs (6 atoms): 8 s (75 k-points) and 16 s (320 k-points) on 4 vCPUs (Intel Xeon).", "Our DFT code, r²SCAN single point with band energies, 3 runs (6 atoms): from 9 s (75 k-points, bands at 18 k-points) to 17 s (75 k-points, bands at 56 k-points) on 4 vCPUs (Intel Xeon), summing to 39 s.", "Our DFT code, HSE06 single point with band energies (6 atoms, 108 k-points, bands at 1 k-point): 53 s on 16 vCPUs (Intel Xeon).", "Our DFT code, r²SCAN DFPT Γ-point phonons, permittivity and Born charges with their ground state (6 atoms, 196 k-points, further k-points of its own for the field's response): 49 s on 16 vCPUs (Intel Xeon).", "pydefect, finite-size charge corrections, 48 runs: 2 to 5 s each on 4 vCPUs, summing to 2.1 min.", "Its runs, timed or not, include those on the perfect crystal, and the semilocal search for the defect's structures."]}}